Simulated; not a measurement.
{"formula": "CrMnRu2", "space_group": "Amm2", "property": "altermagnetism and spin splitting", "method": {"name": "r²SCAN", "program": "dft", "known_error": "Its classing of a given order agreed with a second analysis for all 137 antiferromagnets in our tests, so it is as sure as the calculated order and structure."}, "notes": ["In the calculated order, spins are opposed in all of the Cr–Mn pairs at 2.41 Å and in all of the Cr–Cr pairs at 2.66 Å. The real crystal's pattern can be another.", "The remaining notes are on the crystal's structure and ground state.", "r²SCAN puts the magnetic metals Cr, Fe and Co too low in energy beside many of their compounds, so one that has been made can seem unstable, most of all where that element is among its competing phases.", "r²SCAN can give a metal moments that are too large, or that the real one lacks, and can choose the wrong order."], "caution": "The crystal's structure or ground state is in some doubt; see the notes after the results.", "structure": {"cell": {"a": 4.063, "b": 2.662, "c": 9.849}, "sites": [["Cr", "2a", 0, 0, 0], ["Mn", "2b", 0.5, 0, 0.131], ["Ru", "2a", 0, 0, 0.7468], ["Ru", "2b", 0.5, 0, 0.3832]], "relaxed_in": "r²SCAN", "starting_structure": "a calculated one from the Alexandria database"}, "values": {"is_altermagnet": false, "largest_spin_moment_within_a_sphere_μB": 3.15}, "ground_state": {"method": "r²SCAN", "program": "dft", "energy_above_hull_meV_per_atom": 141, "magnetic_order": "antiferromagnetic"}, "notes_on_the_results": {"notes": ["It isn't an altermagnet, since a translation takes one spin's atoms to the other's, which makes the two spins' bands the same at every k-point. None of the orders that were searched is one.", "The remaining notes are on the crystal's structure and ground state.", "Another structure of this formula, one built by analogy with a form of VMnRu₂, in space group Fm-3m, lies 31 meV per atom below the crystal.", "In its magnetic order, a distortion strains the crystal by up to 0.3% and shifts atoms by up to 0.07 Å, which is averaged out in the structure that is given."]}}